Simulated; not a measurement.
{"formula": "AgGaSe2", "space_group": "P-4m2", "property": "band gap under pressure", "method": {"name": "r²SCAN+rVV10, from cells of slightly less and more volume with the shape and atoms relaxed, at 0 K", "program": "dft", "known_error": "In our tests of r²SCAN on nine mostly stiff crystals without moments, the gap's dE/d ln V was on average 1.0 eV from the measured one and its dE/dP 7 meV per GPa, though a soft crystal's error per GPa can be many times that."}, "notes": ["The remaining notes are on the crystal's structure and ground state.", "r²SCAN+rVV10 puts Cu's and Ag's filled d levels too high, so such a compound's gap is typically 0.6 to 1.1 eV too narrow, and can close."], "values": {"gap_slope_with_pressure_meV_per_GPa": 49.0, "gap_slope_with_log_volume_eV": -2.98, "least_direct_gap_slope_with_log_volume_eV": -2.98, "hydrostatic_bulk_modulus_GPa": 60.9}, "measured": ["Measured on AgGaSe2 (chalcopyrite, I-42d): bulk modulus 54.8 GPa.", "Measured on AgGaSe2 (chalcopyrite, I-42d): bulk modulus 65 GPa.", "Measured on AgGaSe2 (chalcopyrite, I-42d): pressure slope of the gap 53 meV/GPa (300 K)."], "structure": {"cell": {"a": 3.929, "c": 6.329}, "sites": [["Ag", "1a", 0, 0, 0], ["Ga", "1c", 0.5, 0.5, 0.5], ["Se", "2g", 0, 0.5, 0.2747]], "relaxed_in": "r²SCAN+rVV10", "starting_structure": "a calculated one from the Materials Project"}, "ground_state": {"method": "r²SCAN+rVV10", "program": "dft", "energy_above_hull_meV_per_atom": 35, "band_gap_eV": 0.36, "magnetic_order": "none"}, "notes_on_the_results": {"notes": ["With 1% less and more volume (steps of 0.01 in ln V), and the shape and atoms relaxed, the pressure changes by +0.62 and −0.59 GPa, which is a bulk modulus of 60.9 GPa. Each 1% of volume changes a by 0.40% and c by 0.21%.", "The r²SCAN+rVV10 gap changes by +30 meV when squeezed and by −30 meV when stretched, so dE/d ln V is −2.98 eV and dE/dP is 49.0 meV per GPa.", "The gap stays direct, so the least direct gap has nearly the same slope.", "The remaining notes are on the crystal's structure and ground state.", "The crystal lies 35 meV per atom above another structure of this formula, a measured one (COD 1509351) in space group I-42d."]}, "run_times": {"this_property": ["r²SCAN+rVV10 relaxation in a fixed cell, 5 runs (4 atoms, 384 k-points): from 10 s (1 step) to 25 s (3 steps) on 4 vCPUs (AMD EPYC), summing to 82 s.", "r²SCAN+rVV10 single point with band energies, 3 runs (4 atoms, 216 k-points, bands at 43 k-points): 13 s each on 4 vCPUs (AMD EPYC), summing to 39 s.", "Together these used 8.1 vCPU-minutes."]}}